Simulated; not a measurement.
{"formula": "La4Se2Cl3", "space_group": "P-3m1", "property": "one free layer's structure and bands, and the energy to peel it off the crystal", "method": {"name": "r²SCAN+rVV10", "program": "dft", "known_error": "In our tests its exfoliation energies lay within the wide scatter of measurements for three crystals and 35% under the one measurement for a fourth, and of gapless layers only graphene has been compared, whose work function it put 0.3 eV too low."}, "notes": ["The layer's values leave out spin–orbit coupling.", "The shortest contact between the crystal's layers is Cl–Cl.", "The layer was relaxed with about 14 Å of vacuum between its images, keeping its symmetry, and wasn't tested for distortions or unstable vibrations. Its cell is converged to about 0.3% by its stress, with any steps made between relaxations in fixed cells.", "The space group and the ground state are the bulk crystal's, as are the sizes of the errors in the later notes, though their warnings about the method hold for the layer too."], "caution": "Some of these results are doubtful; see the notes after them.", "structure": {"free_layer": {"layer_group_in_its_standard_setting": "p-3m1", "cell": {"a": 4.25, "b": 4.25, "gamma": 120.0}, "columns": ["element", "x", "y", "height_Å"], "atoms": [["La", 0.0, 0.0, -5.041], ["La", 0.3333, 0.6667, -1.729], ["La", 0.6667, 0.3333, 1.729], ["La", 0.0, 0.0, 5.041], ["Se", 0.6667, 0.3333, -3.403], ["Se", 0.3333, 0.6667, 3.403], ["Cl", 0.3333, 0.6667, -6.696], ["Cl", 0.0, 0.0, 0.0], ["Cl", 0.6667, 0.3333, 6.696]], "relaxed_in": "r²SCAN+rVV10"}, "bulk_crystal": {"cell": {"a": 4.26, "c": 16.018}, "sites": [["La", "2c", 0, 0, 0.3138], ["La", "2d", "1/3", "2/3", 0.1074], ["Se", "2d", "1/3", "2/3", 0.7883], ["Cl", "1a", 0, 0, 0], ["Cl", "2d", "1/3", "2/3", 0.4159]], "relaxed_in": "r²SCAN+rVV10", "starting_structure": "a calculated one from the Alexandria database"}}, "values": {"exfoliation_energy_meV_per_Å2": 14.0, "exfoliation_energy_meV_per_atom": 24, "exfoliation_energy_from_a_better_stacking_meV_per_Å2": 15.8, "layer_band_gap_eV": 0.0, "layer_states_at_fermi_level_per_eV_per_atom": 0.45, "layer_work_function_eV": 3.67, "layer_magnetic_order": "none", "layer_thickness_between_outermost_nuclei_Å": 13.39, "layer_strain_when_freed_percent": -0.2, "layer_spacing_in_the_crystal_Å": 16.02, "shortest_contact_between_layers_Å": 3.65}, "ground_state": {"method": "r²SCAN+rVV10", "program": "dft", "energy_above_hull_meV_per_atom": 35, "magnetic_order": "none"}, "notes_on_the_results": {"notes": ["By an estimate from runs of rigid layers, the crystal would gain 1.8 meV/Å² by sliding its layers to another stacking."]}, "run_times": {"this_property": ["r²SCAN+rVV10 single point, 7 runs (9 atoms): from 7 s (169 k-points, spin-polarised, cell with vacuum) to 34 s (845 k-points) on 16 vCPUs, summing to 1.9 min.", "r²SCAN+rVV10 single point, 2 runs (9 atoms, 169 k-points, cell with vacuum): 14 to 22 s each on 4 vCPUs (Intel Xeon).", "r²SCAN+rVV10 relaxation in a fixed cell, 3 runs (9 atoms, 169 k-points, cell with vacuum, 4 steps): 6 to 11 s each on 16 vCPUs, summing to 26 s.", "r²SCAN+rVV10 single point with band energies (9 atoms, 169 k-points, bands at 77 k-points, cell with vacuum): 26 s on 16 vCPUs (Intel Xeon).", "Together these used 47 vCPU-minutes."]}}